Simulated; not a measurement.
{"formula": "GaAl3P4", "space_group": "P-43m", "property": "effective masses", "method": {"name": "r²SCAN without spin–orbit coupling or phonons, as the bare bands' conductivity masses, averaged over each edge's carriers at 300 K", "program": "The DFT code and BoltzTraP2 26.3.1", "known_error": "In our tests against HSE06 with spin–orbit coupling, r²SCAN's mean masses were 8% off for the electrons of 12 semiconductors and 13% off for the holes of nine, which were mostly too light."}, "notes": ["The distance to the next band is the least at one k-point, among the states within 0.1 eV of the edge.", "Spin–orbit coupling splits a degenerate valence top, and in our tests on nine cubic crystals made the holes' density-of-states mass 1.8 times lighter.", "Coordinates of k are in the reciprocal axes of the conventional cell.", "The remaining notes are on the crystal's structure and ground state.", "The gap in r²SCAN is typically 20 to 30% too narrow, by our tests."], "structure": {"cell": {"a": 5.474}, "sites": [["Ga", "1a", 0, 0, 0], ["Al", "3c", 0, 0.5, 0.5], ["P", "4e", 0.2502, 0.2502, 0.2502]], "relaxed_in": "r²SCAN", "starting_structure": "an ordered model of a disordered alloy, made by putting other elements into a structure from the Materials Project or the Crystallography Open Database and relaxing it with the learned potential PET-OMat"}, "values": {"electron_mass_mₑ": 0.59, "electron_density_of_states_mass_mₑ": 1.3, "effective_density_of_conduction_states_at_300_K_per_cm3": 3.7e+19, "conduction_bottom_at": "near k = (0.05, 0, 0)", "distance_to_the_next_conduction_band_eV": 0.0, "hole_mass_mₑ": 0.56, "hole_density_of_states_mass_mₑ": 2.2, "effective_density_of_valence_states_at_300_K_per_cm3": 8.2e+19, "valence_top_at": "Γ", "distance_to_the_next_valence_band_eV": 0.0}, "ground_state": {"method": "r²SCAN", "program": "dft", "energy_above_hull_meV_per_atom": 3, "magnetic_order": "none"}, "notes_on_the_results": {"notes": ["The conduction band comes within 0.02 eV of its bottom at Γ too.", "Three bands meet at the valence top."]}, "run_times": {"this_property": ["r²SCAN single point with band energies, 3 runs (8 atoms, 54 k-points): from 4 s (bands at 2 k-points) to 14 s (bands at 110 k-points) on 4 vCPUs (AMD EPYC), summing to 26 s.", "r²SCAN single point with band energies, 4 runs (8 atoms, 54 k-points): from 7 s (bands at 238 k-points) to 11 s (bands at 320 k-points) on 16 vCPUs (AMD EPYC), summing to 34 s.", "BoltzTraP2, band interpolation and Boltzmann transport (8 atoms, 7 bands, 596 irreducible k-points): 29 s on 4 vCPUs (AMD EPYC).", "Together these used 13 vCPU-minutes."]}}